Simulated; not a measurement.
{"formula": "Bi2S3", "space_group": "Pnma", "property": "the optical frequencies, with the atoms that move in each", "method": {"name": "lattice dynamics at Γ, starting from the crystal as relaxed in vdW-DF2", "program": "VASP 6.6.1", "run_in": "vdW-DF2", "as_run": ["VASP calculated the vibrations at Γ from displacements in vdW-DF2, for the relaxed crystal."], "in_general": "The harmonic frequencies at the zone centre of the primitive cell are calculated in the ground state's own method and magnetic order, for a metal or an insulator. They leave out the longitudinal shift, anharmonicity and the rest of the zone, so they can't show that a crystal is stable. Against 15 or more crystals' measurements, r²SCAN's and HSE06's highest frequency was typically 2 or 3% off, more if soft. Our DFT code gives the force constants, or VASP the forces on displaced atoms, from which our own scripts take them. The scripts impose the crystal's symmetry and the acoustic sum rule, and find the modes."}, "notes": ["VASP calculated the vibrations at Γ from displacements in vdW-DF2, for the relaxed crystal."], "caution": "Some of these results are doubtful; see the notes after them.", "structure": {"cell": {"a": 12.056, "b": 4.149, "c": 11.577}, "sites": [["Bi", "4c", 0.0201, 0.25, 0.1715], ["Bi", "4c", 0.3471, 0.25, 0.9635], ["S", "4c", 0.0495, 0.25, 0.6296], ["S", "4c", 0.2103, 0.25, 0.3091], ["S", "4c", 0.3796, 0.25, 0.5556]], "relaxed_in": "vdW-DF2", "starting_structure": "a measured one from the Crystallography Open Database"}, "values": {"lowest_optical_vibration_at_Γ_in_cm⁻¹": -8, "highest_vibration_at_Γ_without_the_longitudinal_shift_in_cm⁻¹": 270}, "notes_on_the_results": {"notes": ["Optical vibrations at Γ in cm⁻¹, each with the element that has the largest share of its kinetic energy: 8i (82% Bi), 24 (93% Bi), 27 (97% Bi), 29 (93% Bi), 31 (97% Bi), 36 (96% Bi), 37 (86% Bi), 39 (94% Bi), 40 (95% Bi), 42 (85% Bi), 43 (96% Bi), 44 (96% Bi), 50 (86% Bi), 53 (92% Bi), 64 (73% Bi), 65 (69% Bi), 69 (90% Bi), 70 (87% Bi), 77 (91% Bi), 80 (82% S), 88 (84% S), 88 (94% Bi), 91 (91% Bi), 102 (64% S), 114 (80% S), 146 (99% S), 150 (100% S), 153 (95% S), 155 (98% S), 162 (96% S), 164 (97% S), 170 (87% S), 171 (83% S), 176 (96% S), 177 (95% S), 179 (96% S), 179 (95% S), 188 (99% S), 188 (99% S), 196 (92% S), 199 (98% S), 200 (98% S), 203 (90% S), 205 (94% S), 213 (98% S), 216 (92% S), 219 (93% S), 223 (90% S), 231 (94% S), 238 (97% S), 246 (92% S), 247 (95% S), 250 (89% S), 251 (94% S), 253 (93% S), 260 (92% S), 270 (90% S). In a polar crystal these are the transverse frequencies.", "The lowest frequency is too near zero to tell whether the crystal would distort, since for such a vibration a real one under 20 cm⁻¹ can't be told from an imaginary one.", "By site, the lowest vibration's kinetic energy is 51% Bi2 and 31% Bi1.", "With an imaginary vibration, no element's frequency in step with its copies is given, nor the root mean square of all."], "on_the_method": {"caveats": ["The lowest frequency is too near zero to tell whether the crystal would distort, since for such a vibration a real one under 20 cm⁻¹ can't be told from an imaginary one."]}}, "run_times": {"this_calculation": ["VASP, vdW-DF2 forces in one displaced cell for Γ phonons, 40 runs (20 atoms): from 5.5 min (40 k-points) to 59 min (144 k-points) on 16 vCPUs, summing to 7.8 h."]}}